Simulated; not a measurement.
{"formula": "Lu3InN", "space_group": "Pm-3m", "property": "optical response and colour of a metal", "method": {"name": "r²SCAN", "program": "dft", "known_error": "In our tests on 21 metals, its reflectance near 633 nm missed the measured one by 4 percentage points in the median, but by 19 to 28 in copper, TiN and AuAl₂, and in an earlier test by 38 in VN."}, "notes": ["The spectrum is that of independent particles, without local fields or spin–orbit coupling. The free electrons' damping isn't calculated, but taken as 0.1 eV. The transitions between bands are smeared by 0.1 eV, and their lifetimes, which would smooth peaks and dips, are left out.", "A reflectance is a flat surface's at normal incidence, and the colour is that of its mirror reflection in daylight. They and ε are means over polarisations. The film is free-standing and has that mean ε, and the sunlight is AM1.5G. The sphere is far smaller than the wavelength, and a value for a range is a mean over photon energy. The dip is the lowest clear local minimum from 390 to 750 nm, and its place is only rough.", "The lowest plasmon is taken as the first energy at which ε₁ rises through zero with an ε₂ under 2, or under 5 if that zero is sharp. The strongest peak of energy loss can lie far higher."], "structure": {"cell": {"a": 4.656}, "sites": [["Lu", "3c", 0, 0.5, 0.5], ["In", "1a", 0, 0, 0], ["N", "1b", 0.5, 0.5, 0.5]], "relaxed_in": "r²SCAN", "starting_structure": "a measured one from the Crystallography Open Database"}, "values": {"unscreened_plasma_energy_of_free_electrons_eV": 3.38, "lowest_plasmon_eV": 0.78, "interband_onset_eV": 1.22, "width_of_clear_window_above_plasmon_eV": 0.44, "reflectance_percent": {"450 nm": 50, "550 nm": 50, "633 nm": 51, "650 nm": 52}, "permittivity_at_633_nm": {"ε1": 10, "ε2": 23}, "dip_in_reflectance": {"wavelength_nm": 440, "reflectance_percent": 48}, "interband_ε2": {"0.5 eV": 0.0, "0.75 eV": 0.0, "1 eV": 0.0, "1.25 eV": 1.6, "1.5 eV": 12, "2 eV": 23, "3 eV": 18, "5 eV": 8.3}, "colour_CIELAB": {"L*": 76, "a*": 0, "b*": 1, "C*": 1}, "sunlight_absorbed_by_an_opaque_piece_percent": 53, "daylight_through_a_10_nm_film_percent": 21, "absorption_of_a_small_sphere_in_water_um2_per_um3": {"400 to 700 nm": 12, "700 to 1350 nm": 1.5}, "mean_interband_ε2_from_800_to_2500_nm": 2.1}, "ground_state": {"method": "r²SCAN", "program": "dft", "energy_above_hull_meV_per_atom": 0, "magnetic_order": "none"}, "notes_on_the_results": {"notes": ["With the transitions between bands, the lowest plasmon lies at 0.78 eV, where the mean ε₁ rises through zero and ε₂, with the free electrons' part, is 2.4. With such a loss a zero counts only if its width is under a fifth of its energy, and this one's width is 0.09 eV, which depends on the assumed damping.", "Up to 8 eV, the mean ε₂ of the transitions between bands has local peaks of 25 at 1.8 eV and 8.4 at 5.0 eV. It first reaches 1 at 1.22 eV. It stays under 1 from the plasmon up to 1.22 eV, which is a clear window of 0.44 eV.", "Between 0.5 and 5 eV, a small sphere of it in water absorbs with its most prominent peak at 0.73 eV, where its cross-section for each volume is 26 μm² per μm³ and ε is −2.9 + 2.9i. By 5 eV that cross-section has risen further, to 59. The sphere's plasmon needs ε₁ near −3.5 and a small ε₂."]}, "run_times": {"this_property": ["r²SCAN single point with independent-particle optics (5 atoms, 686 k-points, 45 empty bands): 1.9 min on 4 vCPUs (AMD EPYC)."]}}